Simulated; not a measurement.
{"subject": "InSb with Be on 6.25% of the In sites (9.0×10²⁰ cm⁻³)", "series": ["Dopants on 6.25% of the In sites of InSb (9.0×10²⁰ cm⁻³)", "Be on In in InSb"], "host": {"name": "InSb", "space_group": "F-43m", "conventional_vectors_ang": {"a": [6.521, 0.0, 0.0], "b": [0.0, 6.521, 0.0], "c": [0.0, 0.0, 6.521]}, "about": "Its lattice was relaxed beforehand in our DFT code, with r²SCAN+rVV10.", "conduction_edge_at": "Γ", "valence_edge_at": "Γ"}, "cell": {"about": "One neutral dopant in a periodic cell with the undoped lattice, so the dopants form an ordered array, all of them substitutional, with no pairs, clusters or compensating defects. It doesn't show whether so much can be dissolved, or how much of it would be active in a real sample. In particular, one neutral dopant can't form a negative DX centre by taking another's electron.", "formula": "In15Sb16Be", "nearest_dopants_apart_ang": 11.3, "vectors_ang": [[-6.521, 6.521, 6.521], [6.521, -6.521, 6.521], [6.521, 6.521, -6.521]]}, "structure": {"method": "r²SCAN in VASP 6.6.1 (our patched build), on a k-mesh of 3×3×3, through Γ, with our own optimiser. PBEsol first relaxed 6 starts with no symmetry in a cell of 64 atoms: the dopant on its site, with its neighbours moved out or in, with a bond broken in either of two ways, and shaken. r²SCAN then relaxed the lowest few there, each with the symmetry that it nearly had, and the best once more with no symmetry and a bond stretched. The lowest, and up to three others that might be lower at this concentration, were then relaxed in this cell. A form with less symmetry is taken only if it's lower by about 0.03 eV. In r²SCAN, a dopant whose valence differs from the replaced atom's began with a moment, and unless one is given lost it, or was lower without it. A hybrid's own relaxation, which wasn't run, might trap a carrier that this leaves free.", "site": "In site, beside 4 Sb", "point_group": "-43m", "keeps_the_site's_symmetry": true, "dopant's_move_ang": 0.0, "bonds_ang": ["Sb 2.521", "Sb 2.521", "Sb 2.521", "Sb 2.521"], "the_replaced_atom's_bonds_ang": ["Sb 2.824", "Sb 2.824", "Sb 2.824", "Sb 2.824"], "atoms_near_the_dopant_ang": ["Be 0.000 0.000 0.000", "Sb 1.456 -1.456 -1.456", "Sb -1.456 1.456 -1.456", "Sb -1.456 -1.456 1.456", "Sb 1.456 1.456 1.456"]}, "lattice_strain": {"method": "r²SCAN in VASP 6.6.1 (our patched build): the doped cell's stress, less the undoped cell's and corrected for the plane waves' cutoff and the forces left on its atoms, over the host's stiffness. This is the strain that would free the cell, to first order, averaged over the dopant's orientations. It includes the free carriers' own effect. The bands below are at the undoped lattice, and the gap's further change is the undoped host's under this strain, in r²SCAN.", "known_error": "Against measured lattices, for 17 dopants in Si, Ge, diamond, GaAs, GaSb and two oxides, the median error in the strain over the dopants' density was 0.25 Å³, or 9%, with every sign right, which passed our check. In those oxides, Nb's in SrTiO₃ was 1% too large, and Sn's in In₂O₃ 37% too small. It has no layered host.", "mean_linear_strain_percent": -0.933, "linear_strain_over_the_dopants'_density_ang3": -10.34, "gap's_further_change_eV": 0.17}, "bands": {"method": "Each method is a self-consistent run in VASP 6.6.1 (our patched build) on the structure above, with a Gaussian smearing of 0.08 eV and no spin–orbit coupling. Our own script unfolds its orbitals by projecting them on the host's Bloch states. A doped cell's band edge is where most of the weight of the host's edge state has gone, so the dopant's own states may lie in the gap beyond it. Where the dopant splits degenerate states, an edge or valley is the mean of those that fold onto one k-point of the cell. Changes are from the same cell with no dopant, and an edge's own shift is against the mean potential at the cores of the host's atoms beyond the dopant's neighbours. A share on an atom is that of the weight within all the atoms' spheres. Carriers count as free where over half of their orbital (or 35%, if that gives a whole number of them) lies on the host's few states nearest the edge, or nearly all on its nearest dozen, and the edge itself holds some. Two filled orbitals that share one such state evenly count as one. The plane waves reach 330 eV, with the PAW files Be_GW, In_d_GW and Sb_GW. The undoped host's Fermi surface for that many carriers comes from fine k-meshes of its primitive cell, in the same method, at 0 K, and gives the rigid bands' values. The unfolded band's shift and slope at 4 pairs of k-points then give the values with the dopant, and those with the same carriers in a uniform background in its place. Those points lie away from the array's Bragg planes, on HSE06's surface for the nearest of 0.5, 1, 2 or 3 carriers in the cell. An ordered array also slows an orbital just by mixing in the host's states that it folds nearby, as a random alloy wouldn't. So the slope is divided by that which the same mixture of up to 14 of the nearest would have in the rigid bands. The Fermi level and the edges keep the array's repulsion between those states, except among nearly level ones, whose mean is taken. The optical mass is ne²/ε₀ωp², with ωp unscreened, so a measured plasma edge lies lower by about √ε∞. It has no enhancement by phonons. None of these functionals has the carriers' dynamical screening, which narrows a real doped crystal's gap, and only the hybrid has part of their exchange. The absorption edge is the lowest vertical transition that the carriers don't block, whether or not it's allowed, with no excitons or band tails. The band that holds no carriers is taken to shift as its edge does. The array folds host states near the valence edge onto each other, and the dopant's self-consistent potential mixes them. The scattering potential is the root-mean-square matrix element between those that first become nearly level, about 0.27 eV from the edge and 0.68 Å⁻¹ apart, times the cell's volume. Where a second band is nearly level at the same wavevector, the mean includes the element with it too, which may be zero by symmetry. In the Born approximation the rate of scattering between them goes as its square. It isn't a mobility, and says nothing of scattering between other states. It's left out where the dopant mixes them strongly with further levels.", "known_error": "The masses missed our check against measured plasma energies: for 10 pairs of host and dopant, HSE06's median error was 32%, and the meta-GGAs' 19 to 34%. In HSE06, Mo in In₂O₃ got no mass, and counts as a miss. P in Ge was within 1%, Sn in In₂O₃ about 10% too light, C in GaAs 45% too heavy, and Nb in SrTiO₃ 65% too light. Two labs' masses for Al in ZnO themselves differ by a factor of 1.8. The rise of the absorption edge, or of the Fermi level over the valence edge, missed our check: for 10 donors in oxides and GaN, HSE06's was always above the measured one, by a median of 0.24 eV, or 82%, and the meta-GGAs' by 0.23 to 0.29 eV. It had the right order in 39 of the 41 pairs of one lab's samples that differ by over 0.05 eV. The gap's narrowing by carriers missed our check: for Si in β-Ga₂O₃ and Zn in GaAs, HSE06 gave only about 12% of that inferred from measurements, and the meta-GGAs about 5%. In our tests on F in ZnO and Al in Si, a cutoff of 620 eV with finer grids moved the meta-GGAs' change of gap, Fermi level and mass by at most 1%. For Al in 54 atoms of Si, a finer k-mesh moved HSE06's by 3%, 1% and under 1%. The array's shape matters. For 147 dopants in two shapes of cell, scaled to one concentration, r²SCAN's change of gap differed by a median of 0.012 eV (28% of it), and for one in ten by over 0.04 eV, or more than its own size. Between two shapes of cell, for 120 donors and acceptors in r²SCAN, the dopant's effect on the Fermi level differed by a median of 0.006 eV (2% of its depth), and for one in ten by over 0.04 eV (9%). Its effect on the mass differed by under 4% of the mass for nine in ten. ", "HSE06, a screened hybrid": {"k_mesh": "2×2×2, shifted off Γ", "spin": "It was run without spin.", "outcome": "Each dopant gives 1 free hole to the host's valence band, or 9.0×10²⁰ cm⁻³.", "undoped_gap_eV": 0.315, "gap_change_eV": 0.026, "conduction_edge": {"shift_eV": 0.107, "weight_kept_percent": 99, "on_the_dopant_percent": 2.0}, "valence_edge": {"shift_eV": 0.082, "weight_kept_percent": 97, "on_the_dopant_percent": 0.7}, "free_holes": {"with_the_dopant": {"fermi_level_below_the_valence_edge_eV": 0.307, "fermi_level_below_the_conduction_edge_eV": 0.648, "absorption_edge's_rise_eV": 0.607, "optical_mass_in_electron_masses": 0.397, "unscreened_plasma_energy_eV": 1.77}, "undoped_in_a_uniform_background": {"gap_change_eV": -0.018, "fermi_level_below_the_valence_edge_eV": 0.316, "absorption_edge's_rise_eV": 0.572, "optical_mass_in_electron_masses": 0.388, "unscreened_plasma_energy_eV": 1.79}, "undoped_with_rigid_bands": {"fermi_level_below_the_valence_edge_eV": 0.313, "absorption_edge's_rise_eV": 0.587, "optical_mass_in_electron_masses": 0.388, "unscreened_plasma_energy_eV": 1.79, "states_at_the_fermi_level_per_eV_cm3": 4.7e+21}}, "band_at_the_fermi_surface": {"slope_over_the_undoped_band's": 0.98, "at_each_pair_of_k_points": [0.98, 0.98, 0.97, 0.98], "with_only_the_seven_nearest_put_down_to_the_array": 0.98, "with_the_array's_own_slowing": 0.97, "weight_kept_percent": 97, "on_the_dopant_percent": 0.8, "mostly_in_its_shell": "p", "on_the_replaced_atom_when_undoped_percent": 1.3}, "scattering_potential_for_holes_eV_ang3": 11.0}, "r²SCAN, a meta-GGA": {"k_mesh": "6×6×6, shifted off Γ", "spin": "It was run without spin.", "outcome": "Each dopant gives 1 free hole to the host's valence band, or 9.0×10²⁰ cm⁻³.", "gap_change_eV": 0.059, "conduction_edge": {"shift_eV": 0.11, "weight_kept_percent": 99, "on_the_dopant_percent": 2.0}, "valence_edge": {"shift_eV": 0.051, "weight_kept_percent": 97, "on_the_dopant_percent": 0.7}, "free_holes": {"with_the_dopant": {"fermi_level_below_the_valence_edge_eV": 0.296, "fermi_level_below_the_conduction_edge_eV": 0.461, "absorption_edge's_rise_eV": 0.633, "optical_mass_in_electron_masses": 0.407, "unscreened_plasma_energy_eV": 1.75}, "undoped_in_a_uniform_background": {"gap_change_eV": 0.008, "fermi_level_below_the_valence_edge_eV": 0.305, "absorption_edge's_rise_eV": 0.591, "optical_mass_in_electron_masses": 0.398, "unscreened_plasma_energy_eV": 1.77}, "undoped_with_rigid_bands": {"fermi_level_below_the_valence_edge_eV": 0.307, "absorption_edge's_rise_eV": 0.585, "optical_mass_in_electron_masses": 0.394, "unscreened_plasma_energy_eV": 1.78, "states_at_the_fermi_level_per_eV_cm3": 4.8e+21}, "rigid_bands'_change_with_spin_orbit_coupling": {"fermi_level's_depth_eV": 0.196, "optical_mass_percent": 29}}, "band_at_the_fermi_surface": {"slope_over_the_undoped_band's": 0.97, "at_each_pair_of_k_points": [0.97, 0.97, 0.97, 0.97], "with_only_the_seven_nearest_put_down_to_the_array": 0.97, "with_the_array's_own_slowing": 0.97, "weight_kept_percent": 97, "on_the_dopant_percent": 0.8, "mostly_in_its_shell": "p", "on_the_replaced_atom_when_undoped_percent": 1.4}, "scattering_potential_for_holes_eV_ang3": 9.0}, "TASK, a meta-GGA made for band gaps": {"k_mesh": "6×6×6, shifted off Γ", "spin": "It was run without spin.", "outcome": "Each dopant gives 1 free hole to the host's valence band, or 9.0×10²⁰ cm⁻³.", "gap_change_eV": 0.064, "conduction_edge": {"shift_eV": 0.121, "weight_kept_percent": 99, "on_the_dopant_percent": 2.2}, "valence_edge": {"shift_eV": 0.057, "weight_kept_percent": 97, "on_the_dopant_percent": 0.6}, "free_holes": {"with_the_dopant": {"fermi_level_below_the_valence_edge_eV": 0.313, "fermi_level_below_the_conduction_edge_eV": 0.781, "absorption_edge's_rise_eV": 0.652, "optical_mass_in_electron_masses": 0.394, "unscreened_plasma_energy_eV": 1.78}, "undoped_in_a_uniform_background": {"gap_change_eV": 0.007, "fermi_level_below_the_valence_edge_eV": 0.322, "absorption_edge's_rise_eV": 0.604, "optical_mass_in_electron_masses": 0.385, "unscreened_plasma_energy_eV": 1.8}, "undoped_with_rigid_bands": {"fermi_level_below_the_valence_edge_eV": 0.324, "absorption_edge's_rise_eV": 0.599, "optical_mass_in_electron_masses": 0.382, "unscreened_plasma_energy_eV": 1.8, "states_at_the_fermi_level_per_eV_cm3": 4.6e+21}}, "band_at_the_fermi_surface": {"slope_over_the_undoped_band's": 0.97, "at_each_pair_of_k_points": [0.97, 0.97, 0.97, 0.97], "with_only_the_seven_nearest_put_down_to_the_array": 0.97, "with_the_array's_own_slowing": 0.97, "weight_kept_percent": 97, "on_the_dopant_percent": 0.7, "mostly_in_its_shell": "p", "on_the_replaced_atom_when_undoped_percent": 1.3}, "scattering_potential_for_holes_eV_ang3": 5.0}, "LAK, a meta-GGA made for gaps and bonding": {"k_mesh": "6×6×6, shifted off Γ", "spin": "It was run without spin.", "outcome": "Each dopant gives 1 free hole to the host's valence band, or 9.0×10²⁰ cm⁻³.", "gap_change_eV": 0.025, "conduction_edge": {"shift_eV": 0.087, "weight_kept_percent": 99, "on_the_dopant_percent": 2.0}, "valence_edge": {"shift_eV": 0.061, "weight_kept_percent": 97, "on_the_dopant_percent": 0.7}, "free_holes": {"with_the_dopant": {"fermi_level_below_the_valence_edge_eV": 0.296, "fermi_level_below_the_conduction_edge_eV": 0.669, "absorption_edge's_rise_eV": 0.585, "optical_mass_in_electron_masses": 0.411, "unscreened_plasma_energy_eV": 1.74}, "undoped_in_a_uniform_background": {"gap_change_eV": -0.004, "fermi_level_below_the_valence_edge_eV": 0.303, "absorption_edge's_rise_eV": 0.563, "optical_mass_in_electron_masses": 0.402, "unscreened_plasma_energy_eV": 1.76}, "undoped_with_rigid_bands": {"fermi_level_below_the_valence_edge_eV": 0.305, "absorption_edge's_rise_eV": 0.568, "optical_mass_in_electron_masses": 0.4, "unscreened_plasma_energy_eV": 1.76, "states_at_the_fermi_level_per_eV_cm3": 4.9e+21}}, "band_at_the_fermi_surface": {"slope_over_the_undoped_band's": 0.97, "at_each_pair_of_k_points": [0.98, 0.97, 0.97, 0.97], "with_only_the_seven_nearest_put_down_to_the_array": 0.97, "with_the_array's_own_slowing": 0.97, "weight_kept_percent": 97, "on_the_dopant_percent": 0.9, "mostly_in_its_shell": "p", "on_the_replaced_atom_when_undoped_percent": 1.4}, "scattering_potential_for_holes_eV_ang3": 9.0}}, "run_times": ["PBEsol relaxation of a doped cell in VASP, 6 runs (64 atoms): 390 to 708 s each on 8 vCPUs (AMD EPYC).", "r²SCAN relaxation of a doped cell in VASP, 2 runs (64 atoms): 564 to 3,922 s each on 32 vCPUs (AMD EPYC, Intel Xeon).", "r²SCAN relaxation of a doped cell in VASP (32 atoms): 533 s on 8 vCPUs (AMD EPYC).", "r²SCAN bands of the doped cell in VASP (32 atoms): 875 s on 16 vCPUs (Intel Xeon).", "r²SCAN stress of the doped cell in VASP (32 atoms): 997 s on 16 vCPUs (Intel Xeon).", "r²SCAN stress of the undoped cell in VASP (32 atoms): 1,117 s on 16 vCPUs (AMD EPYC).", "r²SCAN bands of the undoped cell in VASP (32 atoms): 770 s on 16 vCPUs (AMD EPYC).", "r²SCAN bands of the undoped cell with carriers in a uniform background in VASP (32 atoms): 733 s on 16 vCPUs (Intel Xeon).", "TASK bands of the doped cell in VASP (32 atoms): 729 s on 16 vCPUs (AMD EPYC).", "TASK bands of the undoped cell in VASP (32 atoms): 873 s on 16 vCPUs (AMD EPYC).", "TASK bands of the undoped cell with carriers in a uniform background in VASP (32 atoms): 780 s on 16 vCPUs (Intel Xeon).", "LAK bands of the doped cell in VASP (32 atoms): 699 s on 16 vCPUs (Intel Xeon).", "LAK bands of the undoped cell in VASP (32 atoms): 659 s on 16 vCPUs (AMD EPYC).", "LAK bands of the undoped cell with carriers in a uniform background in VASP (32 atoms): 879 s on 16 vCPUs (AMD EPYC).", "HSE06 bands of the doped cell in VASP (32 atoms): 3,562 s on 32 vCPUs (AMD EPYC).", "HSE06 bands of the undoped cell in VASP (32 atoms): 1,951 s on 32 vCPUs (AMD EPYC).", "HSE06 bands of the undoped cell with carriers in a uniform background in VASP (32 atoms): 1,694 s on 32 vCPUs (AMD EPYC)."]}